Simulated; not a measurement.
{"material": "amorphous Ta₈₈Hf₁₂ oxide", "family": "amorphous high-κ oxides", "design": {"base": "Ta", "second": "Hf", "second_percent": 12, "third": null, "third_percent": 0, "fourth": null, "fourth_percent": 0, "nitrogen": 0}, "nominal_atomic_percent": {"Hf": 3.49, "O": 70.93, "Ta": 25.58}, "method": "The learned potential PET-MAD-S 1.6 cooled 6 melts of about 102 atoms (starting temperature 4100 to 4500 K) at 90 to 99 K/ps, with its pressure corrected to DFT's, to 45% of their starting temperature, and then to 300 K in a few ps. r²SCAN+rVV10 then relaxed each glass's atoms and volume at 0 K. Springs kept the hot anions from pairing. So fast a quench leaves more disorder than a real glass has, and the composition may really crystallise or unmix. VASP then calculated the cells in r²SCAN+rVV10 at one k-point, without spin. A cell counts as relaxed if no force is over 0.15 eV/Å. A learned potential proposes how the ions follow a strain or a field, and directions in which it slides are pinned. That can leave one cell's modulus a fifth too high. The moduli are Voigt's averages, an upper bound. Neighbours are counted within 1.32 times the cation's usual distance to its three nearest anions, and their means are over the cations. The mean bond length averages each kind of bond's median. The formation energy is from the elements' crystals and molecules, whose runs had their own cutoff and k-meshes, with no correction. The electrons' responses are plain r²SCAN's. The spectrum is of independent electrons on a finer mesh, with the empty bands raised by HSE06's shift. Tauc's line is fitted where α is 30,000 to 200,000 per cm, and no gap is given where it ends well below the cells' lowest transitions. The index is at 633 nm, from ε∞ in a finite field, with that spectrum's dispersion.", "check_against_measurements": {"summary": "Against measurements on dense films and bulk glasses of oxides and oxynitrides, this method's mean error, and its root-mean-square error in a change, were: density 1% low and 5% (45 cases); Young's modulus 18% low and 21% (29 cases); index 1% high and 3% (34 cases); dielectric constant κ 3% low and 37% (76 cases); Tauc gap 13% low and 23% (31 cases, and 1 with no value). Over amorphous materials of all sorts, they were 1% high and 2% for 50 bond lengths, and 1% high and 13% for 53 coordination numbers. No formation energy or thermal conductivity was compared.", "properties": {"density": {"bar": "met", "least_change_taken_as_resolved": "12%"}, "Young's modulus": {"bar": "missed, with an error in a change of 21% (23% among films), against a bar of 11% and 64% for predicting no change", "least_change_taken_as_resolved": "26%"}, "refractive index": {"bar": "missed, with an error in a change of 4.1% among films, against a bar of 3.5% and 19% for predicting no change", "least_change_taken_as_resolved": "7%"}, "dielectric constant κ": {"bar": "missed, with an error in a change of 37% (45% among films), against a bar of 15% and 90% for predicting no change", "least_change_taken_as_resolved": "57%"}, "Tauc gap": {"bar": "missed, with an error in a change of 23%, against a bar of 9% and 39% for predicting no change", "least_change_taken_as_resolved": "26%"}, "mean bond length": {"bar": "missed, with an error in a change of 2.7% among films, against a bar of 2% and 22% for predicting no change", "least_change_taken_as_resolved": "4%"}, "mean coordination number": {"bar": "missed, with an error in a change of 13% (15% among films), against a bar of 10% and 69% for predicting no change", "least_change_taken_as_resolved": "17%"}}}, "density_g_per_cm3": {"mean": 7.61, "standard_error": 0.09, "cells": 6}, "youngs_modulus_gpa": {"mean": 96.859, "standard_error": 7.508, "cells": 5}, "refractive_index": {"mean": 2.101, "standard_error": 0.009, "cells": 4}, "static_dielectric_constant": {"mean": 19.058, "standard_error": 0.546, "cells": 4}, "tauc_gap_ev": {"mean": 4.666, "standard_error": 0.046, "cells": 4}, "mean_coordination": {"mean": 5.672, "standard_error": 0.078, "cells": 6}, "mean_bond_length_angstrom": {"mean": 1.972, "standard_error": 0.005, "cells": 6}, "formation_energy_ev_per_atom": {"mean": -3.093, "standard_error": 0.01, "cells": 6}, "reuss_lower_bound_on_youngs_modulus_gpa": 82.431, "neighbours": {"Hf": {"O": {"number": 6.095, "median_distance_angstrom": 2.08}}, "O": {"Hf": {"number": 0.296, "median_distance_angstrom": 2.08}, "Ta": {"number": 2.028, "median_distance_angstrom": 1.956}}, "Ta": {"O": {"number": 5.615, "median_distance_angstrom": 1.956}}}, "spectrum": {"note": "Near and below the gap it includes the defect states that so fast a quench leaves.", "photon_energy_ev": [3.7, 4.2, 4.7, 5.2, 5.7, 6.2, 6.7, 7.2, 7.7], "epsilon_2": [0.0, 0.0, 0.059, 0.772, 2.666, 4.588, 5.584, 5.55, 5.117]}, "notes_on_the_results": {"remarks": ["Cell 1 gave no elastic constants. They came out unstable, which this method's noise can cause.", "HSE06's highest filled and lowest empty levels at Γ, which may be a defect's, lie 4.50, 4.68, 4.67, 4.67 eV apart in the cells. It puts the six levels on each side of the gap 1.06 eV further apart, on average, than r²SCAN does.", "Tauc's line is fitted to the cells' mean r²SCAN spectrum of independent electrons, raised by that much, where α is 30,000 to 200,000 cm⁻¹. α first reaches 10,000 cm⁻¹ at 4.80 eV and 100,000 cm⁻¹ at 5.30 eV.", "The cells' own indices are 2.124, 2.080, 2.108, 2.094, and those cells' mean density is 7.692 g/cm³."]}, "run_times": ["melt and quench on the learned potential PET-MAD-S 1.6 (with VASP's single points, to correct its pressure), 6 runs (100 to 103 atoms): 4,901 to 7,162 s each on 4 vCPUs (AMD EPYC).", "r²SCAN+rVV10 relaxation in VASP, 6 runs (100 to 103 atoms): 378 to 2,402 s each on 16 vCPUs (AMD EPYC, Intel Xeon).", "r²SCAN response to a field in VASP, 4 runs (100 to 103 atoms): 1,985 to 4,799 s each on 16 vCPUs (AMD EPYC).", "r²SCAN response to a field in VASP (again, by damped steps, as the Born charges had missed their sum rule), 2 runs (100 to 103 atoms): 3,429 to 6,107 s each on 16 vCPUs (AMD EPYC).", "r²SCAN+rVV10 force constants in VASP, 4 runs (100 to 103 atoms): 464 to 1,541 s each on 16 vCPUs (AMD EPYC).", "r²SCAN+rVV10 elastic constants in VASP, with no result: 831 s on 16 vCPUs (Intel Xeon).", "HSE06 levels in VASP, 4 runs (100 to 103 atoms): 260 to 368 s each on 16 vCPUs (AMD EPYC).", "r²SCAN optical spectrum in VASP, 4 runs (100 to 103 atoms): 919 to 1,815 s each on 16 vCPUs (AMD EPYC, Intel Xeon).", "r²SCAN+rVV10 elastic constants in VASP, 5 runs (100 to 103 atoms): 846 to 2,120 s each on 16 vCPUs (AMD EPYC, Intel Xeon)."]}